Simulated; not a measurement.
{"formula": "Y2RuIr", "space_group": "Fm-3m", "property": "Bader charges", "method": {"name": "r²SCAN, with Bader's analysis of the density", "program": "our DFT code", "known_error": "In our tests on over 100 crystals, our DFT code's and VASP's mean charges of an element differed by 0.01 e in the median, and by about 0.3 e at most, in perchlorates, where our DFT code's match a calculation with all the electrons."}, "notes": ["A Bader charge is not an oxidation state: in a salt it's usually smaller, and in an alloy it also counts how the atoms share the space.", "Our own script averages the atoms' charges, and gives any maximum of the density on a bond between two like atoms of a non-metal or metalloid to those atoms.", "Electrons between the atoms, as in an electride, count as an atom's unless the density has a maximum there.", "The values leave out spin–orbit coupling."], "values": {"mean_charges_e": {"Y": 1.6, "Ru": -1.27, "Ir": -1.94}, "mean_basin_volumes_Å3": {"Y": 13.9, "Ru": 23.6, "Ir": 27.3}}, "structure": {"cell": {"a": 6.803}, "sites": [["Y", "8c", 0.25, 0.25, 0.25], ["Ru", "4a", 0, 0, 0], ["Ir", "4b", 0.5, 0.5, 0.5]], "relaxed_in": "r²SCAN", "starting_structure": "a calculated one from the Materials Project"}, "ground_state": {"method": "r²SCAN", "program": "our DFT code", "energy_above_hull_meV_per_atom": 31, "magnetic_order": "none"}, "run_times": {"this_property": ["Our DFT code, r²SCAN single point with Bader charges (4 atoms, 14×14×14 k-mesh): 10 s on 4 vCPUs (AMD EPYC)."]}}